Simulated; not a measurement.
{"formula": "C8H6Mn2O6S3", "space_group": "P2_1/m", "property": "band gap", "method": {"name": "HSE06, without phonons or spin–orbit coupling, but for the values that name the coupling", "program": "dft", "known_error": ""}, "notes": ["Coordinates of k are in the reciprocal axes of the conventional cell."], "structure": {"cell": {"a": 8.253, "b": 10.413, "c": 8.789, "beta": 113.69}, "sites": [["Mn", "2e", 0.1293, 0.25, 0.2537], ["Mn", "2e", 0.8229, 0.25, 0.8486], ["H", "4f", 0.2371, 0.5298, 0.8647], ["H", "4f", 0.2767, 0.6238, 0.713], ["H", "4f", 0.4343, 0.6243, 0.9247], ["C", "2e", 0.3639, 0.25, 0.3339], ["C", "2e", 0.8683, 0.25, 0.6659], ["C", "4f", 0.1423, 0.1232, 0.3937], ["C", "4f", 0.2944, 0.6182, 0.8422], ["C", "4f", 0.3363, 0.6257, 0.2317], ["O", "2e", 0.5162, 0.25, 0.3908], ["O", "2e", 0.9038, 0.25, 0.5524], ["O", "4f", 0.1589, 0.0397, 0.4845], ["O", "4f", 0.4408, 0.5456, 0.2835], ["S", "2e", 0.8201, 0.25, 0.1135], ["S", "4f", 0.0995, 0.1518, 0.0022]], "relaxed_in": "r²SCAN+rVV10", "starting_structure": "a measured one from the Crystallography Open Database"}, "values": {"band_gap_eV": 3.7, "gap_type": "indirect, but nearly direct", "valence_top_at": "zone-boundary point k = (0.5, 0, −0.5)", "conduction_bottom_at": "zone-boundary point k = (0, 0, 0.5)", "least_direct_gap_eV": 3.72, "least_direct_gap_at": "zone-boundary point k = (0, 0, 0.5)", "band_gap_with_spin_orbit_eV": 3.69}, "ground_state": {"method": "r²SCAN+rVV10", "program": "dft", "energy_above_hull_meV_per_atom": 307, "band_gap_eV": 2.44, "magnetic_order": "none"}, "notes_on_the_results": {"notes": ["The gap with spin–orbit coupling is HSE06's, less the 0.01 eV that the coupling takes from the gap in r²SCAN on this structure.", "The remaining notes are on the crystal's structure and ground state.", "Its volume ends 6% smaller than in the measured structure from which it began. The calculation leaves out thermal and zero-point expansion."]}, "run_times": {"this_property": ["HSE06 single point with band energies (50 atoms, 20 k-points, bands at 7 k-points): 60 s on 32 vCPUs (Intel Xeon).", "r²SCAN single point, 2 runs (50 atoms): 11 s (16 k-points) and 28 s (60 k-points) on 16 vCPUs (Intel Xeon).", "r²SCAN single point with band energies, 2 runs (50 atoms, 16 k-points): 22 s (bands at 30 k-points) and 36 s (bands at 68 k-points) on 16 vCPUs (Intel Xeon).", "r²SCAN+SOC single point with band energies (50 atoms, 16 k-points, with a search for the band edges over many further k-points): 67 s on 16 vCPUs (Intel Xeon).", "Together these used 76 vCPU-minutes.", "Of these, the runs added for a study of the band edges with spin–orbit coupling (methods run: r²SCAN, r²SCAN+SOC) used 44 vCPU-minutes.", "A calculation may also rest on runs that weren't added for it."]}}